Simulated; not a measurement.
{"formula": "Y5BS4", "space_group": "I4/m", "property": "relaxed structure and formation energy", "method": {"name": "r²SCAN", "program": "dft", "known_error": "On compounds other than oxides and halides in our tests, it missed measured formation enthalpies by 0.06 eV per atom and volumes by 1.6% on average. Its competing phases and elements may have used any of our builds. Put on one zero, their energies agreed within 0.13 meV per atom in nine of ten, but about one magnetic run in fifty ended in another state."}, "notes": ["A learned potential took the relaxation's first steps, and DFT finished it. No distortion of lower symmetry was looked for, except any that an order of spins or orbitals brings, so the crystal may be unstable against one.", "The hull is built from a list of measured and predicted phases of these elements, in the same method. Most of those were relaxed by a learned potential and then loosely by DFT, which in a few left the potential's cell as it was.", "In our tests the cohesive energies of 22 transition metals missed by 0.4 eV per atom on average, and a compound carries its elements' errors in proportion.", "The states at the Fermi level are averaged over about 0.1 eV.", "A label such as Y1 counts that element's sites, in the structure's order.", "Our list of phases has no other structure of this formula, so none was compared."], "values": {"formation_energy_eV_per_atom": -1.981, "energy_above_hull_meV_per_atom": 5, "cohesive_energy_eV_per_atom": 5.84, "band_gap_eV": 0.0, "states_at_fermi_level_per_eV_per_atom": 0.27, "unenhanced_sommerfeld_coefficient_mJ_per_K2_per_mol_of_atoms": 0.64, "density_g_per_cm3": 4.62, "volume_Å3_per_atom": 20.97, "magnetic_order": "none", "dimensions_of_bonding": 3, "is_polar": false, "nearest_neighbours_Å": {"Y–B": 2.58, "Y–S": 2.76}, "neighbours": {"Y1": "2 B at 2.75 Å and 4 S at 2.77 Å [YB₂S₄ octahedron]", "Y2": "1 B at 2.58 Å, 5 S (3 at 2.76, 1 at 2.81 and 1 at 2.90 Å) and 2 Y at 3.65 Å [YBS₅ octahedron, angles 85 to 95°]", "B": "6 Y (4 at 2.58 and 2 at 2.75 Å)", "S": "6 Y at 2.76 to 2.90 Å"}, "lowest_mixture_of_other_formulas": [{"formula": "Y6BS5", "space_group": "C2/m", "share_of_atoms": 0.96, "formation_energy_eV_per_atom": -2.049, "structure_is_from": "Alexandria"}, {"formula": "YB2", "space_group": "P6/mmm", "share_of_atoms": 0.03, "formation_energy_eV_per_atom": -0.629, "structure_is_from": "the Materials Project"}, {"formula": "Y", "share_of_atoms": 0.01}], "energy_above_that_mixture_meV_per_atom": 5}, "structure": {"cell": {"a": 8.731, "c": 5.502}, "sites": [["Y", "2a", 0, 0, 0], ["Y", "8h", 0.2199, 0.4066, 0], ["B", "2b", 0, 0, 0.5], ["S", "8h", 0.0955, 0.6972, 0]], "relaxed_in": "r²SCAN", "before_relaxation": {"source": "a calculated one from the Alexandria database", "space_group": "I4/m", "cell": {"a": 8.748, "c": 5.509}, "sites": [["Y", "2a", 0, 0, 0], ["Y", "8h", 0.22, 0.4067, 0], ["B", "2b", 0, 0, 0.5], ["S", "8h", 0.0955, 0.6972, 0]]}}, "notes_on_the_results": {"notes": ["Through its 4 S, Y1 shares edges with 4 Y, and corners with 12 Y (Y–S–Y 86 to 174°). Through its 5 S, Y2 shares edges with 8 Y, and corners with 9 Y (Y–S–Y 82 to 177°). That count leaves out B.", "The formation energy is relative to hcp Y (ferromagnetic in r²SCAN, unlike the real metal; the moments lower that metal by about 40 meV per Y atom), α-rhombohedral B and orthorhombic S₈.", "The relaxed crystal is itself among the listed phases, one from Alexandria.", "No lower state came from starting with parallel spins.", "Its electrons could fill whole bands, but these overlap the next by at least 1.98 eV."]}, "run_times": {"relaxation_and_ground_state": ["The learned potential PET-MAD, first guess at the structure, which DFT may not use (10 atoms): 11 s on 4 vCPUs (AMD EPYC).", "r²SCAN single point, 5 runs (10 atoms): from 7 s (160 k-points, light settings) to 16 s (384 k-points) on 4 vCPUs (AMD EPYC), summing to 55 s.", "r²SCAN relaxation (10 atoms, 180 k-points, 5 steps): 7 s on 16 vCPUs (AMD EPYC).", "r²SCAN single point with band energies (10 atoms, 256 k-points, bands at 191 k-points): 17 s on 16 vCPUs (AMD EPYC).", "Together these used 11 vCPU-minutes."]}}